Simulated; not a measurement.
{"formula": "Cd2P3I", "space_group": "C2/c", "property": "Pockels effect", "method": {"name": "the symmetry of the structure as r²SCAN relaxed it, within 0.03 Å", "program": "dft", "known_error": "It is exact for that structure, but the relaxation can lose a weak distortion, and can't find one that the starting structure's symmetry forbids."}, "notes": ["The values leave out spin–orbit coupling.", "The remaining notes are on the crystal's structure and ground state.", "A measured crystal that otherwise matches it is reported with a distortion to a lower symmetry, which the calculated one lacks.", "The gap in r²SCAN is typically 20 to 30% too narrow, by our tests."], "values": {"largest_r_pm_per_V": 0.0, "largest_n3r_pm_per_V": 0.0, "largest_n3r_over_the_permittivity_along_the_field_pm_per_V": 0.0}, "structure": {"cell": {"a": 8.32, "b": 9.355, "c": 7.581, "beta": 99.5}, "sites": [["Cd", "8f", 0.2485, 0.1422, 0.221], ["P", "4e", 0, 0.305, 0.25], ["P", "8f", 0.1105, 0.4545, 0.461], ["I", "4e", 0, 0.8788, 0.25]], "relaxed_in": "r²SCAN", "starting_structure": "a measured one from the Crystallography Open Database"}, "ground_state": {"method": "r²SCAN", "program": "dft", "energy_above_hull_meV_per_atom": 4, "magnetic_order": "none"}, "notes_on_the_results": {"notes": ["It is zero, since the crystal has an inversion centre.", "The remaining notes are on the crystal's structure and ground state.", "The crystal's relaxation began in space group Cc with 12 atoms in the primitive cell, and ended within 0.03 Å of the higher symmetry of space group C2/c."]}}